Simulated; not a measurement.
{"formula": "Ba2SrAu2", "space_group": "P4/mbm", "property": "plasma frequency and Fermi velocity", "method": {"name": "r²SCAN", "program": "The DFT code and BoltzTraP2 26.3.1", "known_error": "In our tests on 28 metals, its plasma frequencies missed the measured ones by 13% in the median and were mostly too high, most of all in the magnets Fe and FeSn, at 1.7 and 2.6 times the measured."}, "notes": ["BoltzTraP2 interpolated the bands from 415 irreducible k-points. The sums over the Fermi surface are at 300 K, without spin–orbit coupling. The plasma frequency is Drude's, unscreened. All electrons are taken to have one mean free path λ, which isn't calculated. Correlations that make electrons heavier are left out."], "values": {"plasma_frequency_eV": 2.36, "rms_fermi_velocity_1e5_m_per_s": 3.51, "resistivity_times_mean_free_path_1e-16_ohm_m2": 32.8, "lowest_plasma_frequency_eV": 2.28, "highest_plasma_frequency_eV": 2.51, "resistivity_times_mean_free_path_along_best_axis_1e-16_ohm_m2": 30.9, "resistivity_times_mean_free_path_along_worst_axis_1e-16_ohm_m2": 33.9}, "structure": {"cell": {"a": 8.8, "c": 4.646}, "sites": [["Ba", "4g", 0.1555, 0.6555, 0], ["Sr", "2b", 0, 0, 0.5], ["Au", "4h", 0.3555, 0.8555, 0.5]], "relaxed_in": "r²SCAN", "starting_structure": "a calculated one from the Open Quantum Materials Database"}, "ground_state": {"method": "r²SCAN", "program": "dft", "energy_above_hull_meV_per_atom": 16, "magnetic_order": "none"}, "notes_on_the_results": {"notes": ["The plasma frequency is 2.28 eV in the ab plane and 2.51 along c, with a root mean square of 2.36. On their own k-mesh, these sums have 0.62 states per eV and atom at the Fermi level.", "The resistivity times λ is 33.9 × 10⁻¹⁶ Ω m² in the ab plane and 30.9 along c, with a harmonic mean of 32.8."]}, "run_times": {"this_property": ["r²SCAN single point with band energies (10 atoms, 160 k-points, bands at 36 k-points): 20 s on 4 vCPUs (AMD EPYC).", "r²SCAN single point with band energies, 6 runs (10 atoms, 160 k-points): from 13 s (bands at 74 k-points) to 26 s (bands at 320 k-points) on 16 vCPUs (AMD EPYC), summing to 2.0 min.", "BoltzTraP2, band interpolation and Boltzmann transport, 4 runs (10 atoms, 6 bands): from 2 s (36 irreducible k-points) to 3 s (415 irreducible k-points) on 4 vCPUs (AMD EPYC), summing to 10 s.", "Together these used 35 vCPU-minutes."]}}